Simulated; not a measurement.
{"formula": "US2Cl2", "space_group": "C2/m", "property": "band gap", "method": {"name": "HSE06, without phonons or spin–orbit coupling", "program": "dft", "known_error": "We have no test on such magnets, and in our tests on four magnetic dioxides of actinides HSE06 missed the measured gap by 0.3 eV on average."}, "notes": ["Whether the gap is direct is judged in the zone of the magnetic cell, which is twice as large as the crystal's primitive cell and folds its bands.", "Spin–orbit coupling, which is left out, splits a partly filled f shell, and may change this gap markedly.", "The remaining notes are on the crystal's structure and ground state.", "A partly filled 5f shell has several states in r²SCAN, and a calculation can end in one that is up to 0.1 eV per atom above the lowest, with another gap and another ranking of the magnetic orders.", "The ground state's moments on uranium are the spins alone, without the orbital moments that spin–orbit coupling brings. The real moments on uranium, and their order, may be quite different, or they may vanish.", "r²SCAN puts the filled 5f levels of uranium too high and the empty ones too low, so the real gap may be much wider than r²SCAN's, as it was by 1.5 to 2 eV in our tests of three dioxides.", "r²SCAN+rVV10 can choose the wrong magnetic order, or give one to a crystal that really has none."], "values": {"band_gap_eV": 2.57, "gap_type": "indirect", "least_direct_gap_eV": 2.67, "band_gap_with_spin_orbit_eV": null}, "structure": {"cell": {"a": 6.775, "b": 12.697, "c": 6.672, "beta": 112.14}, "sites": [["U", "4g", 0, 0.1467, 0], ["S", "4i", 0.1406, 0, 0.3308], ["S", "4i", 0.3265, 0, 0.1471], ["Cl", "8j", 0.2322, 0.2046, 0.7516]], "relaxed_in": "r²SCAN+rVV10", "starting_structure": "a calculated one, made by putting other elements into a structure from the Materials Project or the Crystallography Open Database and relaxing it with the learned potential PET-OMat"}, "ground_state": {"method": "r²SCAN+rVV10", "program": "dft", "energy_above_hull_meV_per_atom": 0, "band_gap_eV": 1.0, "band_gap_with_spin_orbit_eV": 0.91, "magnetic_order": "antiferromagnetic"}, "notes_on_the_results": {"notes": ["HSE06 with spin–orbit coupling isn't set up here for magnets. The change that the coupling makes in r²SCAN+rVV10 would leave a gap of 2.48 eV, but what it does to this partly filled shell there needn't hold in HSE06."]}, "run_times": {"this_property": ["HSE06 single point with band energies, 2 runs (20 atoms, 18 k-points, bands at 7 k-points, spin-polarised): 6.4 to 8.8 min each on 32 vCPUs.", "PBEsol+U single point, 2 runs (20 atoms, 6 k-points, spin-polarised): 12 s to 2.5 min each on 4 vCPUs.", "PBEsol+U search for the lowest filling of the orbitals (20 atoms, 6 k-points, spin-polarised, light settings): 86 s on 4 vCPUs (AMD EPYC).", "Together these used 8.4 vCPU-hours."]}}